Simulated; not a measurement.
{"formula": "YPd4Au3", "space_group": "Pmma", "property": "Mössbauer parameters", "of": {"nucleus": "197Au"}, "method": {"name": "r²SCAN", "program": "dft", "known_error": "Those of linear gold(I) were 11 to 38% too small, and those of square-planar gold(III) up to 1.9 mm/s off, most of all where the measured one is near zero."}, "notes": ["Spin–orbit coupling is left out, which can move the gradients at and beside Au. In our tests it moved some heavy elements' by next to nothing, and Bi's in Bi₂Se₃ by over half.", "The line was fitted to shifts from −1.47 to +2.45 mm/s, so one outside that range may be further off."], "caution": "Some of these results are doubtful; see the notes after them.", "structure": {"cell": {"a": 9.305, "b": 6.015, "c": 4.89}, "sites": [["Y", "2a", 0, 0, 0], ["Pd", "4h", 0, 0.2557, 0.5], ["Pd", "4k", 0.25, 0.2614, 0.1408], ["Au", "2b", 0, 0.5, 0], ["Au", "2e", 0.25, 0, 0.6053], ["Au", "2f", 0.25, 0.5, 0.6449]], "relaxed_in": "r²SCAN", "starting_structure": "a calculated one from the Alexandria database"}, "values": {"sites": {"Au1": {"isomer_shift_mm_per_s": null, "quadrupole_splitting_mm_per_s": 1.78, "Vzz_1e21_V_per_m2": 16.4, "asymmetry": 0.39, "Vzz_axis": "along b (towards a neighbouring Y)"}, "Au2": {"isomer_shift_mm_per_s": null, "quadrupole_splitting_mm_per_s": -0.59, "Vzz_1e21_V_per_m2": -5.23, "asymmetry": 0.67, "Vzz_axis": "along b (towards a neighbouring Au)"}, "Au3": {"isomer_shift_mm_per_s": null, "quadrupole_splitting_mm_per_s": -0.08, "Vzz_1e21_V_per_m2": -0.71, "asymmetry": 0.71, "Vzz_axis": "along c"}}}, "ground_state": {"method": "r²SCAN", "program": "dft", "energy_above_hull_meV_per_atom": 24, "magnetic_order": "none"}, "notes_on_the_results": {"notes": ["The parameters are for atoms at rest. Velocities are for the γ ray of 77.3 keV. The splitting has the sign of eQVzz, for the ground level's tabulated quadrupole moment Q of +547 mb (Stone, IAEA, INDC(NDS)-0833, 2021). A site's number counts its element's sites in the structure's order.", "At Au1 the isomer shift comes out as +2.46 mm/s.", "At Au2 the isomer shift comes out as +1.96 mm/s.", "At Au3 the isomer shift comes out as +0.37 mm/s.", "At Au3, a coarser mesh of k-points changes the quadrupole splitting by 0.01 mm/s.", "By Löwdin's projections in the DFT code, Au1's d orbitals hold 9.72 electrons, and dxy + dx²−y² − (dxz + dyz)/2 − dz² is +0.06, with z along the axis of Vzz; Au2's d orbitals hold 9.68 electrons, and dxy + dx²−y² − (dxz + dyz)/2 − dz² is −0.05, with z along the axis of Vzz; Au3's d orbitals hold 9.73 electrons, and dxy + dx²−y² − (dxz + dyz)/2 − dz² is +0.01, with z along the axis of Vzz. These counts move charge from anions to cations, so they compare only between sites with like neighbours, and to about 0.03 electron. A positive imbalance makes Vzz more positive, but uneven p orbitals, which aren't counted, often outweigh it.", "The isomer shift is against a source in Pt, from the density at the nucleus by a straight line that is fitted to the measured shifts of 12 sites. It misses those by nearly a fifth of their range, so the shift isn't given as a value."]}, "run_times": {"this_property": ["r²SCAN single point with electric field gradients (16 atoms, 700 k-points): 2.3 min on 4 vCPUs (Intel Xeon).", "r²SCAN single point with electric field gradients on a coarser k-mesh as a check (16 atoms, 336 k-points): 28 s on 4 vCPUs (AMD EPYC).", "r²SCAN single point (16 atoms, 336 k-points): 16 s on 16 vCPUs (AMD EPYC).", "Together these used 15 vCPU-minutes."]}}